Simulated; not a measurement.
{"formula": "Gd3NbO7", "space_group": "Pc", "property": "effective masses", "method": {"name": "r²SCAN without spin–orbit coupling or phonons, as the bare bands' conductivity masses, averaged over each edge's carriers at 300 K", "program": "The DFT code and BoltzTraP2 26.3.1"}, "notes": ["A carrier's mass is the harmonic mean over directions.", "The distance to the next band is the least at one k-point, among the states within 0.1 eV of the edge.", "Spin–orbit coupling on its heavy atoms can change the masses markedly.", "The moments are held in their order, which a real crystal may have lost at 300 K. Another order, even of nearly the same energy, can halve or double a heavy mass.", "Coordinates of k are in the reciprocal axes of the conventional cell.", "The remaining notes are on the crystal's structure and ground state.", "In a wide-gap oxide of Ti, V, Nb, Ta, Mo or W, the gap in r²SCAN is typically 0 to 15% below the measured edge of absorption, by our tests.", "r²SCAN can choose the wrong magnetic order, or give one to a crystal that really has none."], "caution": "Some of these results are doubtful; see the notes after them.", "structure": {"cell": {"a": 8.136, "b": 5.625, "c": 7.661, "beta": 117.95}, "sites": [["Gd", "2a", 0, -0.0044, 0], ["Gd", "2a", 0.216, 0.4768, 0.925], ["Gd", "2a", 0.4596, 0.0336, 0.3705], ["Nb", "2a", 0.6799, 0.4696, 0.7449], ["O", "2a", 0.1255, 0.1167, 0.8066], ["O", "2a", 0.2082, 0.2859, 0.185], ["O", "2a", 0.4048, 0.2482, 0.6321], ["O", "2a", 0.5115, 0.268, 0.1157], ["O", "2a", 0.6728, 0.349, 0.5101], ["O", "2a", 0.7404, 0.185, 0.9055], ["O", "2a", 0.9183, 0.3873, 0.3539]], "relaxed_in": "r²SCAN", "starting_structure": "a calculated one from the Alexandria database"}, "values": {"electron_mass_mₑ": 4.9, "electron_masses_by_direction_mₑ": {"at 2° from c": 1.8, "at 2° from the normal to the bc plane": 35, "along b": 39}, "electron_density_of_states_mass_mₑ": 7.1, "effective_density_of_conduction_states_at_300_K_per_cm3": 4.7e+20, "conduction_bottom_at": "zone-boundary point k = (0.5, 0.5, 0)", "distance_to_the_next_conduction_band_of_its_spin_eV": 0.2, "hole_mass_mₑ": 5.8, "hole_masses_by_direction_mₑ": {"at 3° from c": 3.0, "along b": 7.5, "at 3° from the normal to the bc plane": 19}, "hole_density_of_states_mass_mₑ": 7.7, "effective_density_of_valence_states_at_300_K_per_cm3": 5.4e+20, "valence_top_at": "zone-boundary point k = (0.5, 0, 0)", "distance_to_the_next_valence_band_of_its_spin_eV": 0.07}, "ground_state": {"method": "r²SCAN", "program": "dft", "energy_above_hull_meV_per_atom": 116, "magnetic_order": "antiferromagnetic", "kind_of_order_is_decided_in_this_method": false}, "notes_on_the_results": {"notes": ["The remaining notes are on the crystal's structure and ground state.", "The crystal's relaxation moved far from the starting structure.", "The crystal lies 116 meV per atom above another structure of this formula, one from the Materials Project in space group C222_1.", "The magnetic order is undecided, since the lowest states are too close to rank with confidence.", "The gap depends on the order: in r²SCAN and on the same k-points, another state, with a net moment of 7.0 μB per formula unit, has a gap that is 0.12 eV narrower."], "on_the_method": {"known_error": "We have no test on magnets or on bands as narrow as its electrons' and holes', whose masses depend strongly on the functional, and whose real carriers often hop as small polarons."}}, "run_times": {"this_property": ["r²SCAN single point with band energies, 5 runs (22 atoms, 144 k-points, spin-polarised): from 53 s (bands at 91 k-points) to 4.7 min (bands at 320 k-points) on 16 vCPUs, summing to 15 min.", "BoltzTraP2, band interpolation and Boltzmann transport (22 atoms, 10 bands, 608 irreducible k-points): 12 s on 4 vCPUs (AMD EPYC).", "Together these used 4.0 vCPU-hours."]}}